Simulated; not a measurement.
{"what": "The passage of one N₂ molecule from the gas through monolayer h-BN with a triangular nine-atom hole (six B and three N) whose 9 rim atoms each carry one H.", "series": ["Gases through monolayer h-BN with a triangular nine-atom hole (six B and three N) whose 9 rim atoms each carry one H (the gas changes)", "N₂ through openings in monolayer h-BN (the opening changes)"], "method": "Plane-wave PAW DFT in VASP 6.6.1, with Gaussian smearing of 0.01 eV, and a correction of the energy for the cell's dipole. Structures, and every value that names no other method, are from r²SCAN+rVV10 on Γ alone, at its own lattice constant. Structures, paths and vibrations are on quicker settings (450 eV, coarser grids and softer datasets), and the values under energies are single points at 500 eV. At each minimum and top the next lower total moment was tried too. So was the next higher, if the free guest and the empty sheet have that much, if moments were opposed, or if the gap for turning a spin was under 1.2 eV. Where a low-lying state had two or more unpaired electrons on separate atoms, one start with those opposed was tried as well. The values of HSE06+D3(BJ), rev-vdW-DF2, RPBE+D3(0) are single points at those structures, from r²SCAN+rVV10's lowest spin state and any of another total within 0.4 eV, and not their own minima or saddles. D3 is added by the library dftd3, with no three-body term. The periodic cell is neutral, with one guest, and the sheet free-standing, with no substrate or field. Spin is collinear, with no spin–orbit coupling. Energies are static, with no zero-point or thermal terms, except where they say so.", "search": "The learned potential PET-MAD-S 1.6 proposed the structures. It relaxed the gas from 36 random places and turns within the sheet, each at a fixed height and within 3.1 Å of the defect's middle, and from ten above it. From 2 of the lowest of those in which the gas and the sheet stayed whole, it pulled the gas out to both sides, which gave 2 whole ways through. r²SCAN+rVV10 followed the lowest 2 unlike ones from end to end, by our own optimiser: each image was relaxed across the path, with a spring to its proposed place, and the saddles of any highest humps were then converged with no spring. A saddle's order was tested only in the gas's own vibrations. Minima were relaxed in r²SCAN+rVV10 with every atom free and the cell fixed. No way was tried on which the gas comes out in pieces or changes atoms with the sheet, and reactions weren't searched for, so a lower route or minimum may exist.", "lab_check": "This kind missed four of its five marks against measurements, in r²SCAN+rVV10, one of them only for want of two rates. The barriers out of bilayer silica's cage for Ar, Kr and Xe are 1% under, 11% over and 22% over those that we infer from release temperatures on Ru (Zhong et al., Adv. Funct. Mater. 29, 1806583), so their rise from Ar to Xe is 57% too steep. Ten wells on graphene are 19% deeper in all than values scaled from graphite's, and neon's twice as deep. Three wells' heights are within 4%. Of twelve measured limits on rates through perfect sheets, ten are met, and for two we have no rate. We found no measured barrier for a known vacancy, boundary or hole, so those are unchecked.", "known_errors": "The search can miss a lower path or minimum. Eight random cases were searched again, harder and from another seed: seven gave the same within 2 meV, and one a top 16% higher. In cells 1.8 times as large, three cases on graphene and h-BN had tops and wells within 7%. The other functionals are at the main one's lattice constant, so part of their spread is strain. In graphene and h-BN, RPBE gains about 0.8 eV for each Å by which the sheet's bonds lengthen in all, which can be most of a low barrier, and rev-vdW-DF2 a third of that. On the chalcogenides that turns the relaxations' noise into up to 0.01 eV, or all of helium's well. ", "definitions": "Energies count from the free, relaxed gas and the empty sheet, unless they say otherwise. The path runs from above the sheet to below it. A height is that of the gas's centre of mass over the sheet's middle plane, as that lies about the opening. A well is a minimum in which the gas is whole, and none of its atoms lies within 1.2 times their covalent radii's sum of one of the sheet's. A minimum that fails that test counts as bonded, but for a noble gas's. The energy that is simply called the well's is that of the lowest before the path's first hump, or where the faces are alike, of any deeper one after its last, whose mirror image would come first. One within the opening is any between the first and last humps, and can lie outside the sheet. The contacts are the shortest, and the tightest for the atoms' covalent radii, and needn't be whole shells. An element's widening is the mean move, away from the gas and within the sheet's plane, of its atom that is nearest to the gas and any up to 0.3 Å further. A tilt is the angle of the molecule's axis from the upward normal.", "doubts": ["Some of these results are doubtful; see the notes after them."], "empty_sheet": {"cell": "B42N45H9", "lattice_constant_A": 2.498, "faces_are_alike": true, "widest_straight_channel_radius_to_the_nuclei_A": 2.01, "buckling_A": 2.07, "cell_moment_muB": 0, "gap_between_the_cells_levels_at_Γ_eV": {"r²SCAN+rVV10": 4.73, "HSE06+D3(BJ)": 5.16}, "about": "This is the lowest form that was found from starts near the plain cut. One whose atoms have hopped to other sites could be lower.", "largest_move_as_the_opening_relaxed_A": 2.0}, "free_gas": {"bonds_A": ["N–N 1.098"], "moment_muB": 0}, "energies": {"top_over_the_free_gas_eV": {"r²SCAN+rVV10": 0.044, "HSE06+D3(BJ)": 0.085, "rev-vdW-DF2": 0.066, "RPBE+D3(0)": 0.002}, "well_over_the_free_gas_eV": {"r²SCAN+rVV10": -0.14, "HSE06+D3(BJ)": -0.151, "rev-vdW-DF2": -0.137, "RPBE+D3(0)": -0.162}, "top_over_the_well_eV": {"r²SCAN+rVV10": 0.185, "HSE06+D3(BJ)": 0.236, "rev-vdW-DF2": 0.203, "RPBE+D3(0)": 0.164}}, "agreement": {"top_over_the_free_gas": "The 4 functionals span 0.083 eV (189% of r²SCAN+rVV10's value), and agree on the sign.", "well_over_the_free_gas": "The 4 functionals span 0.025 eV (18% of r²SCAN+rVV10's value), and agree on the sign.", "note": "At the top the sheet's bonds are 0.07 Å longer in all than when it is empty. By a fit across our cases, that alone lowers RPBE+D3(0)'s value by about 0.1 eV, as the sheet isn't at its own lattice constant, so the spread here isn't that of the fully relaxed methods."}, "the_gas's_vibrations_per_cm": {"about": "Harmonic, with the sheet held still, and negative where imaginary. Those under about 100 are within the noise.", "free": [2467], "at_the_top": [-15, 63, 85, 124, 2450], "along_the_path": -37}, "what_zero_point_energy_would_add_to_the_top_eV": 0.019, "rates": {"about": "Passages a second through one opening, from the gas at 1 bar, by harmonic transition-state theory with no tunnelling: the prefactor times exp(−top/kT). The prefactor has the ideal gas's free energy, and its vibrations and zero-point energy, free and at the top, with the sheet held still and soft or imaginary modes taken as at least 50 cm⁻¹. It counts one saddle, however many alike there are, and assumes that the opening is empty, so it's rough, by a factor of ten or more. A method whose rate would exceed that at which the gas arrives at the channel is left out.", "at_25_C": {"the_gas's_entropy_J_per_mol_K": 192, "log10_of_arrivals_per_s": 8.6, "log10_of_the_prefactor_per_s": 6.1, "log10_of_the_rate_per_s": {"r²SCAN+rVV10": 5.3, "HSE06+D3(BJ)": 4.6, "rev-vdW-DF2": 4.9, "RPBE+D3(0)": 6.0}, "spread_in_decades": 1.4}, "at_400_C": {"the_gas's_entropy_J_per_mol_K": 216, "log10_of_arrivals_per_s": 8.4, "log10_of_the_prefactor_per_s": 6.6, "log10_of_the_rate_per_s": {"r²SCAN+rVV10": 6.3, "HSE06+D3(BJ)": 6.0, "rev-vdW-DF2": 6.1, "RPBE+D3(0)": 6.6}, "spread_in_decades": 0.6}}, "well_before_the_top": {"height_A": 1.88, "from_the_axis_A": 1.35, "tilt_degrees": 43, "own_bonds_A": ["N–N 1.099"], "closest_contacts_A": ["N to H 2.79", "N to N 3.28", "N to H 2.92", "N to H 2.93", "N to H 3.00", "N to B 3.71"], "bader_charge_e": -0.01, "largest_move_of_a_sheet_atom_A": 0.04, "cell_moment_muB": 0, "gap_between_the_cells_levels_at_Γ_eV": {"r²SCAN+rVV10": 3.44, "HSE06+D3(BJ)": 4.64}}, "top_of_the_path": {"height_A": 0.0, "from_the_axis_A": 0.43, "tilt_degrees": 27, "own_bonds_A": ["N–N 1.100"], "closest_contacts_A": ["N to H 2.44", "N to H 2.45", "N to H 2.45", "N to H 2.45", "N to H 2.68", "N to H 2.68"], "bader_charge_e": -0.01, "widening_A": {"H": 0.07}, "largest_move_of_a_sheet_atom_A": 0.29, "cell_moment_muB": 0, "gap_between_the_cells_levels_at_Γ_eV": {"r²SCAN+rVV10": 3.02, "HSE06+D3(BJ)": 4.24}, "energy_of_deforming_the_sheet_alone_eV": 0.05}, "path": {"about": "In r²SCAN+rVV10 on the quicker settings, with the smearing's entropy. Here energies count from the first image, in which the gas is already near the sheet, at about -0.02 eV from the free gas. The images include the saddles that were climbed. The others are only roughly relaxed, on springs, and can lie a few per cent over those. Of two humps that mirror each other only one was climbed.", "images_height_A": [4.7, 4.09, 3.48, 2.87, 2.33, 2.0, 1.72, 1.37, 0.84, 0.32, 0.0, -0.73, -1.24, -1.67, -1.99, -2.17, -2.32, -2.38, -2.57, -2.97, -3.48, -4.09, -4.7], "images_eV": [0.0, -0.01, -0.03, -0.07, -0.1, -0.11, -0.11, -0.09, -0.01, 0.06, 0.06, 0.01, -0.07, -0.11, -0.12, -0.11, -0.1, -0.11, -0.1, -0.07, -0.04, -0.02, 0.0], "images_tilt_degrees": [61, 59, 60, 63, 61, 48, 34, 32, 21, 10, 27, 18, 30, 33, 38, 51, 66, 69, 61, 44, 28, 26, 26], "saddles": [{"height_A": 0.0, "eV": 0.06}]}, "structures": {"about": "Cartesian positions in Å, from r²SCAN+rVV10, of the guest and then of 30 of the sheet's atoms about its way.", "cell": [[14.99, 8.654, 0.0], [-14.99, 8.654, 0.0], [0.0, 0.0, 14.0]], "empty": ["B 3.84 -0.76 -0.88", "N 5.05 -1.46 -0.52", "N 3.90 0.67 -1.01", "B 5.04 1.44 -0.58", "N -2.50 2.95 -0.01", "B -1.25 3.63 0.02", "N 0.00 2.94 0.02", "B 1.25 3.63 0.01", "N 2.50 2.95 0.03", "N -3.78 -3.62 0.42", "B -1.25 -5.03 0.27", "B -2.56 -2.91 0.72", "N -1.32 -3.64 0.64", "B 1.25 -5.03 -0.27", "N 1.32 -3.64 -0.65", "B 2.55 -2.91 -0.72", "N 3.78 -3.62 -0.43", "N 2.63 -1.51 -1.04", "B -3.84 -0.76 0.88", "N -2.63 -1.51 1.04", "N -3.91 0.66 1.02", "H -0.46 -3.17 0.88", "H -1.78 -1.03 1.28", "H -3.10 1.16 1.38", "H -2.51 1.96 -0.18", "H 0.00 1.93 0.02", "H 2.51 1.96 0.20", "H 3.10 1.16 -1.37", "H 1.78 -1.02 -1.28", "H 0.46 -3.17 -0.88"], "well_before_the_top": ["N 1.43 -0.86 2.28", "N 1.04 -0.22 1.48", "B 3.84 -0.76 -0.90", "N 5.05 -1.47 -0.53", "N 3.90 0.67 -1.00", "B 5.04 1.44 -0.57", "N -2.50 2.95 0.00", "B -1.25 3.63 0.02", "N 0.00 2.94 0.03", "B 1.25 3.63 0.02", "N 2.50 2.95 0.04", "N -3.78 -3.61 0.42", "B -1.25 -5.03 0.25", "B -2.55 -2.91 0.70", "N -1.32 -3.64 0.62", "B 1.26 -5.03 -0.29", "N 1.33 -3.64 -0.67", "B 2.56 -2.92 -0.75", "N 3.79 -3.62 -0.45", "N 2.64 -1.52 -1.08", "B -3.84 -0.76 0.87", "N -2.62 -1.51 1.01", "N -3.90 0.66 1.02", "H -0.46 -3.17 0.84", "H -1.77 -1.02 1.24", "H -3.10 1.16 1.37", "H -2.51 1.96 -0.18", "H 0.00 1.93 0.05", "H 2.50 1.96 0.20", "H 3.10 1.16 -1.36", "H 1.79 -1.03 -1.32", "H 0.46 -3.18 -0.91"], "top_of_the_path": ["N 0.25 -0.44 0.49", "N -0.25 -0.43 -0.49", "B 3.87 -0.78 -0.99", "N 5.06 -1.47 -0.56", "N 3.93 0.65 -1.12", "B 5.05 1.43 -0.66", "N -2.50 2.95 0.09", "B -1.25 3.64 0.06", "N 0.00 2.96 0.01", "B 1.25 3.64 -0.05", "N 2.50 2.95 -0.08", "N -3.79 -3.62 0.45", "B -1.26 -5.02 0.28", "B -2.58 -2.92 0.80", "N -1.33 -3.64 0.68", "B 1.26 -5.02 -0.29", "N 1.33 -3.64 -0.69", "B 2.58 -2.92 -0.81", "N 3.79 -3.62 -0.46", "N 2.68 -1.55 -1.22", "B -3.87 -0.78 0.99", "N -2.68 -1.55 1.21", "N -3.93 0.65 1.12", "H -0.47 -3.17 0.92", "H -1.86 -1.08 1.55", "H -3.13 1.14 1.50", "H -2.50 1.96 -0.06", "H 0.00 1.95 0.01", "H 2.50 1.96 0.08", "H 3.13 1.14 -1.49", "H 1.86 -1.08 -1.55", "H 0.47 -3.17 -0.93"]}, "notes_on_the_results": {"doubts": ["Another proposed path gave no reliable top, and could be lower."]}, "run_times": ["r²SCAN+rVV10 relaxations of the perfect sheet's unit in VASP, at eight lattice constants (2 atoms): 412 s on 8 vCPUs (AMD EPYC).", "starting structures, relaxed by the learned potential PET-MAD-S 1.6, 2 runs (96 atoms): 79 to 372 s each on 4 vCPUs (AMD EPYC, Intel Xeon).", "r²SCAN+rVV10 relaxation in VASP, with any trials of other spin states, 9 runs (96 to 98 atoms): 611 to 8,115 s each on 16 vCPUs (AMD EPYC).", "r²SCAN+rVV10 relaxation in VASP, with any trials of other spin states (2 atoms): 235 s on 8 vCPUs (AMD EPYC).", "a search for resting places and paths, by the learned potential PET-MAD-S 1.6 (98 atoms): 1,169 s on 8 vCPUs (Intel Xeon).", "r²SCAN+rVV10 relaxation of one image across its path, in VASP, 75 runs (98 atoms): 249 to 1,466 s each on 16 vCPUs (AMD EPYC, Intel Xeon).", "r²SCAN+rVV10 search for a saddle in VASP, with the guest's vibrations and any trials of other spin states there (98 atoms): 2,506 s on 16 vCPUs (AMD EPYC).", "r²SCAN+rVV10 search for a saddle in VASP, which didn't settle, 2 runs (98 atoms): 7,559 to 10,155 s each on 16 vCPUs (AMD EPYC).", "single points in VASP, with any trials of other spin states, by r²SCAN+rVV10, rev-vdW-DF2, RPBE+D3(0), 3 runs (96 to 98 atoms): 693 to 916 s each on 16 vCPUs (Intel Xeon).", "single points in VASP, with any trials of other spin states, by r²SCAN+rVV10, HSE06+D3(BJ), 3 runs (96 to 98 atoms): 550 to 678 s each on 32 vCPUs (AMD EPYC).", "single points in VASP, with any trials of other spin states, by r²SCAN+rVV10 (96 atoms): 374 s on 16 vCPUs (AMD EPYC).", "the guest's vibrations by finite differences, in r²SCAN+rVV10, in VASP (2 atoms): 489 s on 8 vCPUs (AMD EPYC).", "single points in VASP, with any trials of other spin states, by r²SCAN+rVV10, rev-vdW-DF2, RPBE+D3(0) (2 atoms): 232 s on 8 vCPUs (AMD EPYC).", "single points in VASP, with any trials of other spin states, by r²SCAN+rVV10, HSE06+D3(BJ) (2 atoms): 195 s on 8 vCPUs (AMD EPYC).", "single points in VASP, with any trials of other spin states, by r²SCAN+rVV10 (2 atoms): 56 s on 8 vCPUs (AMD EPYC)."]}